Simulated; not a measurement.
{"formula": "ZrOSCl6", "space_group": "P2_1/c", "property": "relaxed structure and formation energy", "method": {"name": "r²SCAN+rVV10", "program": "dft", "known_error": "On crystals of molecules or chains in our tests, it missed measured formation enthalpies by 0.07 eV per atom and volumes by 3% on average. Its competing phases and elements may have used any of our builds. Put on one zero, their energies agreed within 0.13 meV per atom in nine of ten, but about one magnetic run in fifty ended in another state."}, "notes": ["The hull is built from a list of measured and predicted phases of these elements, in the same method. Most of those were relaxed by a learned potential and then loosely by DFT, which in a few left the potential's cell as it was.", "In our tests the cohesive energies of 22 transition metals missed by 0.4 eV per atom on average, and a compound carries its elements' errors in proportion.", "The cohesive energy is relative to free atoms, and not to free molecules.", "A label such as Cl1 counts that element's sites, in the structure's order.", "A real form can lie above another if it is made at high pressure or temperature. DFT can also misrank two forms, as r²SCAN puts rutile above anatase, and hcp Co above bcc.", "Another structure of this formula may hold other molecules, as an isomer does, and then isn't a form of the same compound.", "In a crystal of molecules, the gap in r²SCAN+rVV10 was typically 35 to 45% narrower than by G₀W₀ in our tests."], "caution": "Some of these results are doubtful; see the notes after them.", "structure": {"cell": {"a": 7.037, "b": 23.563, "c": 6.645, "beta": 115.11}, "sites": [["Zr", "4e", 0.1588, 0.0703, 0.0027], ["O", "4e", 0.1727, 0.5952, 0.7372], ["S", "4e", 0.3394, 0.6297, 0.9042], ["Cl", "4e", 0.0396, 0.5243, 0.2874], ["Cl", "4e", 0.1769, 0.1575, 0.1892], ["Cl", "4e", 0.2236, 0.6561, 0.1254], ["Cl", "4e", 0.2752, 0.1033, 0.7386], ["Cl", "4e", 0.3314, 0.7067, 0.753], ["Cl", "4e", 0.477, 0.0299, 0.256]], "relaxed_in": "r²SCAN+rVV10", "before_relaxation": {"source": "a measured one from the Crystallography Open Database", "space_group": "P2_1/c", "cell": {"a": 7.282, "b": 21.63, "c": 6.671, "beta": 114.44}, "sites": [["Zr", "4e", 0.1562, 0.0755, 0.0019], ["O", "4e", 0.1612, 0.6042, 0.7306], ["S", "4e", 0.3266, 0.6411, 0.8766], ["Cl", "4e", 0.0389, 0.5267, 0.29], ["Cl", "4e", 0.1771, 0.1695, 0.1905], ["Cl", "4e", 0.2378, 0.6749, 0.1037], ["Cl", "4e", 0.2619, 0.1115, 0.7356], ["Cl", "4e", 0.3185, 0.72, 0.7142], ["Cl", "4e", 0.4595, 0.0324, 0.2448]]}}, "values": {"formation_energy_eV_per_atom": -1.514, "energy_above_hull_meV_per_atom": 14, "cohesive_energy_eV_per_atom": 3.71, "band_gap_eV": 3.53, "gap_is_direct": true, "least_direct_gap_eV": 3.53, "density_g_per_cm3": 2.34, "volume_Å3_per_atom": 27.71, "magnetic_order": "none", "dimensions_of_bonding": 0, "is_polar": false, "nearest_neighbours_Å": {"O–S": 1.47, "S–Cl": 2.06, "Zr–O": 2.27, "Zr–Cl": 2.36}, "neighbours": {"Zr": "1 O at 2.27 Å and 5 Cl (2 at 2.36, 1 at 2.37 and 2 at 2.59 Å) [ZrOCl₅ octahedron, angles 79 to 99°]", "O": "1 S at 1.47 Å and 1 Zr at 2.27 Å (S–O–Zr 158°)", "S": "1 O at 1.47 Å and 2 Cl at 2.06 Å", "Cl1": "2 Zr at 2.59 Å (101° apart)", "Cl2, Cl4 and Cl6": "1 Zr at 2.36 to 2.37 Å", "Cl3 and Cl5": "1 S at 2.06 Å"}, "shortest_distances_of_other_pairs_Å": {"Zr–Zr": 3.99}, "lowest_mixture_of_other_formulas": [{"formula": "ZrCl4", "space_group": "P2/c", "share_of_atoms": 0.556, "formation_energy_eV_per_atom": -2.161, "structure_is_from": "the Materials Project"}, {"formula": "SOCl2", "space_group": "P2_1/c", "share_of_atoms": 0.444, "formation_energy_eV_per_atom": -0.704, "structure_is_from": "the Materials Project"}], "energy_above_that_mixture_meV_per_atom": 0}, "measured": ["Measured at an unlisted temperature: a = 7.282 Å, b = 21.630 Å, c = 6.671 Å and β = 114.44° (Journal of the Chemical Society A: Inorganic, Physical, Theoretical, page 3610, 1971; COD 1527254). The relaxed volume is 4.3% larger. In the measured cell, the relaxed fractional coordinates put the farthest atom 0.46 Å from its measured place. One Cl atom's nearest Cl in the measured crystal lies at 2.39 Å, and in the relaxed one those two lie 3.35 Å apart. Either the calculation or the measurement may be at fault, since published coordinates are often much less sure than the cell."], "notes_on_the_results": {"notes": ["DFT reaches this structure both by itself and after a learned potential has taken the relaxation's first steps. No distortion of lower symmetry was looked for, except any that an order of spins or orbitals brings, so the crystal may be unstable against one.", "In a separate calculation of its elastic constants at 0 K, a strain lowered the structure's energy, so it came out mechanically unstable. These values are for it undistorted.", "The crystal's relaxation moved far from the starting structure.", "Its cell's b ends 9% longer than in the measured structure from which it began, which is beyond the usual error.", "Through its 1 O and 5 Cl, Zr shares an edge with 1 Zr, and a corner with 1 S. Through its 1 O and 2 Cl, S shares a corner with 1 Zr.", "The strongest bonds, judged by their lengths, form separate Zr₂O₂S₂Cl₁₂ groups, and the shortest contact between those is S–Cl at 3.13 Å.", "The formation energy is relative to ω-Zr (lower in r²SCAN+rVV10 than its usual form), O₂ molecules, orthorhombic S₈ and Cl₂ molecules.", "The crystal lies 14 meV per atom above another structure of this formula, one from the Materials Project in space group P2_1/c too but with its atoms arranged differently. That structure has a formation energy of −1.527 eV per atom and 25.5 Å³ per atom, and is listed with 36 atoms in its primitive cell. On its own mesh of k-points, that structure's gap is 3.6 eV in r²SCAN+rVV10.", "The relaxed crystal is itself among the listed phases.", "No moments survive from a start with parallel spins.", "The band gap is direct, at Γ."]}, "run_times": {"relaxation_and_ground_state": ["The learned potential PET-MAD, first guess at the structure, which DFT may not use (36 atoms): 14 s on 4 vCPUs (Intel Xeon).", "r²SCAN+rVV10 single point, 2 runs (36 atoms, 12 k-points, spin-polarised): 21 to 22 s each on 16 vCPUs (AMD EPYC).", "r²SCAN+rVV10 relaxation, 4 runs (36 atoms): from 15 s (9 k-points, 2 steps) to 32 s (40 k-points, 2 steps) on 16 vCPUs (AMD EPYC), summing to 97 s.", "r²SCAN+rVV10 single point with band energies, 2 runs (36 atoms, 12 k-points): 19 s (bands at 16 k-points) and 40 s (bands at 67 k-points) on 16 vCPUs (AMD EPYC).", "Together these used 54 vCPU-minutes."]}}